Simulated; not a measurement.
{"formula": "Hf6ZnSb2", "space_group": "P-62m", "property": "electric field gradients and quadrupole couplings", "method": {"name": "r²SCAN", "program": "dft", "known_error": "In our tests on 74 crystals, 83 quadrupole couplings of various elements lay typically 10% from the measured ones, and within 25% four times in five, though small ones can be far off."}, "notes": ["The gradients are for atoms at rest. Vzz is the tensor's principal value of largest size. A coupling is the size of eQVzz/h, for the isotope's tabulated quadrupole moment Q (Stone, IAEA, INDC(NDS)-0833, 2021). A site's number counts its element's sites in the structure's order.", "Spin–orbit coupling is left out, which can move the gradients at and beside Hf and Sb. In our tests it moved some heavy elements' by next to nothing, and Bi's in Bi₂Se₃ by over half."], "caution": "Some of these results are doubtful; see the notes after them.", "structure": {"cell": {"a": 7.578, "c": 3.803}, "sites": [["Hf", "3f", 0.4012, 0, 0], ["Hf", "3g", 0.7577, 0, 0.5], ["Zn", "1a", 0, 0, 0], ["Sb", "2d", "1/3", "2/3", 0.5]], "relaxed_in": "r²SCAN", "starting_structure": "a calculated one from the Alexandria database"}, "values": {"sites": {"Hf1": {"Vzz_1e21_V_per_m2": -17.5, "asymmetry": 0.68, "isotope": "177Hf", "quadrupole_coupling_size_MHz": 1424, "highest_NQR_line_MHz": 290}, "Hf2": {"Vzz_1e21_V_per_m2": -5.64, "asymmetry": 0.95, "isotope": "177Hf", "quadrupole_coupling_size_MHz": 459, "highest_NQR_line_MHz": 88.9}, "Zn": {"Vzz_1e21_V_per_m2": -5.77, "asymmetry": 0.0, "isotope": "67Zn", "quadrupole_coupling_size_MHz": 17.0, "highest_NQR_line_MHz": 5.11}, "Sb": {"Vzz_1e21_V_per_m2": 2.3, "asymmetry": 0.0, "Vzz_axis": "along c", "isotope": "121Sb", "quadrupole_coupling_size_MHz": 30.2, "highest_NQR_line_MHz": 9.05}}}, "ground_state": {"method": "r²SCAN", "program": "dft", "energy_above_hull_meV_per_atom": 0, "magnetic_order": "none"}, "notes_on_the_results": {"notes": ["By Löwdin's projections, Sb's p orbital along the axis of Vzz holds 1.21 electrons, and the two across it 1.25 each on average. These counts move charge from anions to cations, so they compare only between sites with like neighbours, and to about 0.03 electron. In our tests an imbalance of under 0.2 electron followed the gradient poorly.", "At Hf1, Hf2 and Zn, a coarser mesh of k-points may change the gradient by up to a quarter, or by 0.04 × 10²¹ V/m² where it is small.", "Where the asymmetry is near 1, Vzz's sign and axis say little."]}, "run_times": {"this_property": ["r²SCAN single point with electric field gradients (9 atoms, 2,662 k-points): 33 s on 16 vCPUs (AMD EPYC).", "r²SCAN single point with electric field gradients (9 atoms, 1,377 k-points): 72 s on 4 vCPUs (AMD EPYC).", "r²SCAN single point (9 atoms, 637 k-points): 56 s on 4 vCPUs (AMD EPYC).", "Together these used 17 vCPU-minutes."]}}